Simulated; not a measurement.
{"formula": "Ti2Ga", "space_group": "P6_3/mmc", "property": "Bader charges", "method": {"name": "r²SCAN, with Bader's analysis of the density", "program": "our DFT code", "known_error": "In our tests on over 100 crystals, our DFT code's and VASP's mean charges of an element differed by 0.01 e in the median, and by about 0.3 e at most, in perchlorates, where our DFT code's match a calculation with all the electrons."}, "notes": ["Sites are numbered by element in the order of the structure's list, and are given only where an element's atoms differ by 0.05 e or more.", "A range is over the atoms of one site, which the magnetic order or its distortion makes unlike.", "A Bader charge is not an oxidation state: in a salt it's usually smaller, and in an alloy it also counts how the atoms share the space.", "Our own script averages the atoms' charges, and gives any maximum of the density on a bond between two like atoms of a non-metal or metalloid to those atoms.", "Electrons between the atoms, as in an electride, count as an atom's unless the density has a maximum there.", "The remaining notes are on the crystal's structure and ground state.", "r²SCAN can give a metal moments that are too large, or that the real one lacks, and can choose the wrong order."], "caution": "The crystal's structure or ground state is in some doubt; see the notes after the results.", "values": {"mean_charges_e": {"Ti": 0.84, "Ga": -1.68}, "charges_of_unlike_sites_e": {"Ti1": {"from": 0.73, "to": 0.79}, "Ti2": 0.92}, "mean_basin_volumes_Å3": {"Ti": 12.9, "Ga": 22.5}}, "structure": {"cell": {"a": 4.519, "c": 5.467}, "sites": [["Ti", "2a", 0, 0, 0], ["Ti", "2c", "1/3", "2/3", 0.25], ["Ga", "2d", "1/3", "2/3", 0.75]], "relaxed_in": "r²SCAN", "starting_structure": "a measured one from the Crystallography Open Database"}, "ground_state": {"method": "r²SCAN", "program": "our DFT code", "energy_above_hull_meV_per_atom": 0, "magnetic_order": "ferromagnetic"}, "notes_on_the_results": {"notes": ["The remaining notes are on the crystal's structure and ground state.", "In its magnetic order, a distortion shifts atoms by up to 0.06 Å, which is averaged out in the structure that is given."]}, "run_times": {"this_property": ["Our DFT code, r²SCAN single point with Bader charges (6 atoms, 972 k-points, spin-polarised): 70 s on 4 vCPUs (AMD EPYC)."]}}